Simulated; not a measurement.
{"formula": "CaTaO2N", "space_group": "Pmc2_1", "property": "Seebeck coefficient against doping and temperature", "of": {"carriers": "electrons"}, "method": {"name": "Boltzmann equation at a constant relaxation time, on HSE06's bands with spin–orbit coupling, as our own script fitted them to its levels and r²SCAN's", "program": "The DFT code and BoltzTraP2 26.3.1", "known_error": "In our only tests with gaps over 1 eV in r²SCAN, on three oxides and TiCoSb, whose gaps reach 2.2 eV, it fell short of all 14 measured coefficients, typically by a third."}, "notes": ["BoltzTraP2 interpolated the bands from 392 k-points that symmetry leaves distinct, and misses further points near the edges by about 1 meV.", "Each mass is that of one parabolic band with as many electrons and the same conductivity or Seebeck coefficient.", "The values without an axis are for grains of all orientations side by side.", "While one sign of carrier conducts, the coefficient depends on how the relaxation time changes with energy, and not on its length. The second set of values has scattering in proportion to the density of states, which in doped crystals missed measurements by more, nearly always falling short, and sometimes had the wrong sign.", "Doping only moves the Fermi level in the static crystal's bands, which is crude at 10²¹ per cm³. Phonon drag and polarons are left out, and whether the crystal can be so doped or so heated isn't calculated.", "The remaining notes are on the crystal's structure and ground state.", "The gap in r²SCAN is typically 20 to 30% too narrow, by our tests."], "caution": "The crystal's structure or ground state is in some doubt; see the notes after the results.", "values": {"net_doping_per_cm3": [1e+18, 1e+19, 1e+20, 1e+21], "seebeck_coefficient_microvolt_per_K": {"300 K": [-454, -261, -112, -69], "600 K": [-592, -397, -226, -119], "900 K": [-689, -492, -306, -155]}, "seebeck_coefficient_with_scattering_by_density_of_states_microvolt_per_K": {"300 K": [-392, -200, -52, -24], "600 K": [-489, -293, -117, -48], "900 K": [-562, -365, -181, -75]}, "seebeck_coefficient_by_axis_microvolt_per_K": {"a": {"300 K": [-458, -266, -116, -68], "600 K": [-593, -398, -224, -115], "900 K": [-685, -488, -301, -148]}, "b": {"300 K": [-450, -257, -108, -66], "600 K": [-582, -387, -216, -114], "900 K": [-679, -482, -297, -150]}, "c": {"300 K": [-454, -261, -114, -73], "600 K": [-600, -405, -236, -125], "900 K": [-702, -505, -318, -163]}}, "conductivity_over_relaxation_time_1e18_per_ohm_m_s": {"300 K": [0.036, 0.36, 3.2, 29], "600 K": [0.032, 0.32, 3.1, 29], "900 K": [0.03, 0.3, 2.9, 28]}, "conductivity_over_relaxation_time_by_axis_1e18_per_ohm_m_s": {"a": {"300 K": [0.032, 0.32, 3.0, 25], "600 K": [0.029, 0.29, 2.8, 25], "900 K": [0.027, 0.27, 2.6, 24]}, "b": {"300 K": [0.04, 0.39, 3.4, 27], "600 K": [0.033, 0.33, 3.1, 27], "900 K": [0.03, 0.3, 2.9, 26]}, "c": {"300 K": [0.037, 0.37, 3.3, 34], "600 K": [0.034, 0.34, 3.3, 34], "900 K": [0.033, 0.33, 3.3, 33]}}, "fermi_level_above_the_conduction_band_bottom_eV": {"300 K": [-0.07, -0.01, 0.09, 0.28], "600 K": [-0.21, -0.09, 0.05, 0.26], "900 K": [-0.38, -0.2, -0.01, 0.24]}, "conductivity_mass_in_electron_masses": {"300 K": [0.78, 0.79, 0.88, 0.98], "600 K": [0.87, 0.88, 0.92, 0.99], "900 K": [0.94, 0.94, 0.96, 1.0]}, "seebeck_mass_in_electron_masses": {"300 K": [0.73, 0.74, 0.89, 2.4], "600 K": [1.1, 1.1, 1.3, 2.2], "900 K": [1.5, 1.5, 1.7, 2.1]}, "highest_power_factor_over_relaxation_time_1e10_W_per_m_K2_s": {"300 K": 14, "600 K": 40, "900 K": 67}, "doping_at_that_power_factor_per_cm3": {"300 K": 1e+21, "600 K": 1e+21, "900 K": 1e+21}, "seebeck_coefficient_at_that_power_factor_microvolt_per_K": {"300 K": -69, "600 K": -119, "900 K": -155}, "with_a_coefficient_of_at_least_100_microvolt_per_K": {"highest_power_factor_over_relaxation_time_1e10_W_per_m_K2_s": {"300 K": 4.5}, "doping_at_that_power_factor_per_cm3": {"300 K": 1e+20}, "seebeck_coefficient_at_that_power_factor_microvolt_per_K": {"300 K": -101}}, "gap_of_these_bands_eV": 2.64}, "structure": {"cell": {"a": 7.788, "b": 5.559, "c": 5.667}, "sites": [["Ca", "2a", 0, 0.2352, 0], ["Ca", "2b", 0.5, 0.2565, 0.0825], ["Ta", "4c", 0.2543, 0.2645, 0.5469], ["O", "2a", 0, 0.329, 0.5475], ["O", "2b", 0.5, 0.1531, 0.5026], ["O", "4c", 0.2034, 0.0378, 0.2348], ["N", "4c", 0.2953, 0.4643, 0.8154]], "relaxed_in": "r²SCAN", "starting_structure": "a calculated one from the Materials Project"}, "ground_state": {"method": "r²SCAN", "program": "dft", "energy_above_hull_meV_per_atom": 1, "magnetic_order": "none"}, "notes_on_the_results": {"notes": ["The bands are r²SCAN's, corrected by a fit to HSE06's own levels at 38 k-points. Near the edges the fit misses a point that is left out of it by about 3 meV, on average.", "The bands have a gap of 2.64 eV, against a gap of 1.96 eV in r²SCAN with spin–orbit coupling.", "Within 0.3 eV of their bottom, the conduction bands have minima at Γ (one valley) and at Γ (one valley, 0.19 eV higher).", "The highest power factor is sought among the dopings of 10¹⁷ to 10²¹ per cm³ that give the coefficient the carriers' own sign, and leave the Fermi level within 0.5 eV of the gap. At 300, 600 and 900 K it is still rising at one of those limits. At 300 K its coefficient is under 100 μV/K in size, so the carriers' own conduction of heat would leave a poor thermoelectric.", "The remaining notes are on the crystal's structure and ground state.", "Learned potentials relaxed some other structures of this formula and put them higher, and DFT didn't calculate them, so one may still be lower."]}, "run_times": {"this_property": ["r²SCAN+SOC single point with band energies, 7 runs (20 atoms, 36 k-points): from 27 s (bands at 8 k-points) to 2.4 min (bands at 84 k-points) on 16 vCPUs, summing to 9.5 min.", "Gaussian-process model of a hybrid's correction to the bands, 3 runs: 2 to 3 s each on 4 vCPUs (AMD EPYC), summing to 8 s.", "HSE06+SOC single point with band energies, 4 runs (20 atoms, 3×3×3 k-mesh, light settings): from 1.9 min (bands at 9 k-points) to 3.9 min (bands at 6 k-points) on 32 vCPUs (Intel Xeon), summing to 11 min.", "BoltzTraP2, band interpolation and Boltzmann transport (20 atoms, 18 bands, 392 irreducible k-points): 8 s on 4 vCPUs (AMD EPYC).", "BoltzTraP2, band interpolation and search for valleys (20 atoms, 18 bands, 392 irreducible k-points): 4 s on 4 vCPUs (AMD EPYC).", "Together these used 8.6 vCPU-hours."]}}